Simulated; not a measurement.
{"material": "amorphous B₆₇C₁₅N₁₂H₆ at 1.800 g/cm³", "family": "covalent amorphous films", "design": {"base": "B", "second": "C", "second_percent": 15, "third": "H", "third_percent": 6, "fourth": "N", "fourth_percent": 12, "packing": 65}, "nominal_atomic_percent": {"B": 67.0, "C": 15.0, "H": 6.0, "N": 12.0}, "method": "One cell of this glass, which learned potentials quenched from the melt and DFT then relaxed. One cell's values scatter about the glass's. Springs hindered gas molecules from forming while it was hot, and where there is Si they also hinder any O from bonding to C or H. The density is an input. So fast a quench leaves far more dangling bonds than a real film has, and the composition may really crystallise or unmix. VASP then calculated the cells in r²SCAN+rVV10 at one k-point, without spin. A cell counts as relaxed if no force is over 0.15 eV/Å. A learned potential proposes how the ions follow a strain or a field, and directions in which it slides are pinned. That can leave one cell's modulus a fifth too high. The moduli are Voigt's averages, an upper bound. Neighbours are counted within 0.4 Å of the sum of their covalent radii but not across four-membered rings, and their means are over the atoms other than hydrogen. The mean bond length averages each kind of bond's median, and leaves out bonds to hydrogen. The formation energy is from the elements' crystals and molecules, whose runs had their own cutoff and k-meshes, with no correction. The electrons' responses are plain r²SCAN's. The spectrum is of independent electrons on a finer mesh, with the empty bands raised by HSE06's shift. The index is at 633 nm, from ε∞ in a finite field, with that spectrum's dispersion. A defect's absorption can pull a cell's index below √ε∞.", "check_against_measurements": {"summary": "Against measurements on deposited films, at their measured densities, this method's mean error, and its root-mean-square error in a change, were: Young's modulus 15% high and 31% (9 cases, and 4 with no value); index 31% high and 76% (10 cases, and 7 with no value); dielectric constant κ 4% low and 23% (13 cases, and 1 with no value). Over amorphous materials of all sorts, they were 1% high and 2% for 50 bond lengths, and 1% high and 13% for 53 coordination numbers. The index did no better than predicting no change. No formation energy or thermal conductivity was compared.", "properties": {"Young's modulus": {"bar": "missed, with an error in a change of 31%, against a bar of 22% and 143% for predicting no change", "least_change_taken_as_resolved": "37%"}, "dielectric constant κ": {"bar": "missed, with an error in a change of 23%, against a bar of 15% and 40% for predicting no change", "least_change_taken_as_resolved": "27%"}, "mean bond length": {"bar": "missed, with an error in a change of 2.7% among films, against a bar of 2% and 22% for predicting no change", "least_change_taken_as_resolved": "4%"}, "mean coordination number": {"bar": "missed, with an error in a change of 13% (15% among films), against a bar of 10% and 69% for predicting no change", "least_change_taken_as_resolved": "17%"}}, "failed": {"refractive index": "an error in a change of 76%, against a bar of 3.5% and 18% for predicting no change"}}, "atoms_in_the_cell": {"B": 71, "C": 16, "H": 6, "N": 13}, "density_g_per_cm3": 1.8, "youngs_modulus_gpa": 146.61, "mean_coordination": 4.32, "mean_bond_length_angstrom": 1.664, "formation_energy_ev_per_atom": 0.081, "pressure_gpa": 1.354, "bulk_modulus_gpa": 110.677, "shear_modulus_gpa": 57.305, "hse06_gap_between_levels_at_gamma_ev": 0.469, "failures": ["It gave no response to a field. Its ε∞ was very uneven or far too large, as a level in the gap can make it, and is left out."], "structure_from_the_learned_potential": {"cubic_cell_side_angstrom": 10.193, "positions_angstrom": {"B": [[6.486, 7.116, 0.068], [8.617, 5.579, 10.082], [10.039, 2.913, 4.97], [4.771, 3.436, 6.324], [2.764, 1.394, 2.308], [6.896, 1.64, 2.202], [5.529, 2.602, 4.295], [2.168, 8.872, 1.891], [3.586, 8.344, 9.534], [1.473, 2.528, 5.147], [1.007, 1.736, 8.006], [8.189, 6.934, 9.09], [1.136, 0.551, 0.216], [8.46, 7.338, 1.824], [1.722, 7.258, 1.925], [5.508, 6.986, 7.717], [7.829, 7.508, 5.26], [3.559, 9.973, 1.995], [3.321, 3.724, 7.257], [3.149, 9.024, 3.263], [9.205, 1.21, 3.165], [4.919, 8.862, 5.207], [0.296, 5.703, 1.662], [3.212, 2.633, 1.234], [8.295, 4.348, 6.147], [2.629, 3.713, 4.469], [0.524, 4.533, 6.727], [6.505, 8.715, 4.782], [8.034, 9.803, 1.512], [3.846, 2.062, 6.833], [4.623, 9.536, 6.807], [8.937, 5.516, 8.176], [2.225, 2.946, 9.966], [0.842, 5.194, 9.268], [3.086, 9.44, 0.492], [9.058, 0.441, 9.603], [2.37, 7.784, 0.419], [4.872, 3.984, 9.931], [2.808, 1.315, 5.526], [3.606, 4.536, 5.753], [7.194, 6.383, 7.626], [0.67, 7.158, 0.459], [6.78, 7.823, 6.682], [7.968, 8.766, 3.91], [3.372, 3.962, 8.898], [7.737, 2.862, 4.184], [6.051, 6.011, 8.918], [3.54, 5.149, 0.05], [8.51, 3.205, 9.906], [2.583, 2.051, 3.907], [10.066, 8.44, 9.908], [4.184, 4.148, 1.402], [4.864, 2.613, 0.831], [5.158, 7.487, 9.424], [4.389, 8.358, 8.072], [7.712, 9.237, 6.003], [9.761, 1.109, 8.281], [3.652, 6.776, 10.127], [3.896, 2.475, 9.639], [2.067, 5.785, 2.746], [2.353, 4.173, 1.107], [2.002, 3.946, 6.162], [3.986, 2.461, 4.809], [3.376, 9.905, 5.634], [3.838, 7.348, 5.224], [8.02, 9.226, 8.79], [6.441, 0.787, 9.956], [4.868, 7.792, 6.513], [4.5, 1.531, 8.38], [9.713, 2.254, 9.535], [2.105, 2.348, 6.857]], "C": [[10.142, 5.706, 0.188], [3.343, 8.69, 4.651], [7.138, 9.331, 7.474], [6.04, 3.433, 5.526], [2.088, 0.197, 1.365], [6.032, 1.676, 0.952], [7.786, 6.759, 0.58], [3.559, 5.875, 4.942], [8.896, 8.751, 5.126], [7.673, 10.043, 10.109], [1.085, 1.917, 9.629], [2.157, 4.534, 9.715], [7.595, 4.31, 9.903], [2.798, 5.249, 3.985], [6.283, 4.65, 9.589], [5.871, 10.008, 7.647]], "H": [[0.018, 0.577, 3.197], [9.967, 8.686, 5.283], [4.665, 4.696, 2.342], [9.635, 6.55, 3.501], [8.038, 6.37, 5.006], [8.67, 5.43, 2.801]], "N": [[5.668, 0.733, 8.658], [1.344, 4.756, 2.065], [8.13, 0.864, 2.286], [0.041, 9.861, 10.115], [9.008, 8.16, 8.962], [9.653, 4.0, 5.878], [6.62, 2.388, 3.423], [9.066, 2.385, 4.039], [8.208, 8.627, 2.381], [9.296, 6.216, 2.597], [7.965, 5.218, 7.198], [0.158, 5.187, 7.978], [7.327, 3.69, 5.328]]}}, "structure_relaxed_by_dft": {"cubic_cell_side_angstrom": 10.193, "positions_angstrom": {"B": [[6.496, 7.246, 0.152], [8.565, 5.473, 0.011], [10.069, 2.836, 5.034], [4.745, 3.661, 6.098], [2.711, 1.409, 2.291], [7.016, 1.726, 2.128], [5.555, 2.759, 4.124], [2.099, 8.882, 1.957], [3.521, 8.349, 9.531], [1.52, 2.516, 5.126], [1.275, 1.827, 7.962], [8.132, 6.876, 9.256], [1.191, 0.487, 0.106], [8.433, 7.318, 1.934], [1.52, 7.317, 1.873], [5.441, 7.034, 7.767], [7.693, 7.339, 5.169], [3.532, 10.063, 1.815], [3.388, 3.782, 7.234], [3.227, 9.247, 3.172], [9.18, 1.108, 3.281], [4.954, 8.816, 5.191], [0.357, 5.92, 1.753], [3.357, 2.558, 1.197], [8.33, 4.366, 6.141], [2.667, 3.777, 4.446], [0.532, 4.452, 6.768], [6.546, 8.559, 4.879], [8.008, 9.746, 1.586], [4.043, 2.185, 6.743], [4.662, 9.547, 6.849], [8.922, 5.358, 8.261], [2.336, 2.879, 9.91], [0.811, 5.068, 9.315], [2.925, 9.455, 0.442], [9.101, 0.42, 9.883], [2.332, 7.75, 0.406], [4.86, 4.084, 9.894], [2.918, 1.367, 5.477], [3.493, 4.765, 5.839], [7.146, 6.361, 7.515], [0.64, 7.113, 0.438], [6.708, 7.806, 6.653], [8.067, 8.675, 4.024], [3.405, 3.983, 8.871], [7.783, 2.88, 4.158], [6.203, 6.128, 8.93], [3.513, 5.166, 0.041], [7.605, 2.821, 0.151], [2.573, 2.089, 3.869], [10.051, 8.381, 9.779], [4.218, 4.154, 1.384], [4.997, 2.722, 0.744], [5.144, 7.479, 9.469], [4.267, 8.322, 8.067], [7.835, 9.103, 5.977], [10.005, 1.994, 8.604], [3.657, 6.785, 10.065], [4.006, 2.489, 9.601], [2.02, 5.762, 2.631], [2.377, 4.119, 1.09], [2.008, 3.964, 6.171], [4.04, 2.433, 4.609], [3.504, 9.991, 5.622], [3.74, 7.479, 5.162], [7.963, 9.08, 8.825], [6.58, 0.804, 9.889], [4.811, 7.806, 6.544], [4.641, 1.612, 8.308], [8.961, 2.084, 9.711], [2.284, 2.37, 6.79]], "C": [[10.121, 5.693, 0.207], [3.454, 8.86, 4.564], [7.208, 9.271, 7.46], [6.044, 3.629, 5.36], [1.922, 0.174, 1.431], [6.354, 1.948, 0.748], [7.772, 6.765, 0.682], [3.358, 6.025, 4.939], [8.978, 8.386, 5.226], [7.674, 9.905, 10.138], [1.317, 1.796, 9.476], [2.154, 4.467, 9.712], [7.457, 4.31, 10.104], [2.752, 5.313, 3.919], [6.247, 4.734, 9.599], [5.985, 10.035, 7.59]], "H": [[10.124, 0.392, 3.384], [10.021, 8.159, 5.41], [4.692, 4.72, 2.323], [9.598, 6.531, 3.614], [7.795, 6.184, 4.919], [8.741, 5.379, 2.816]], "N": [[5.829, 0.772, 8.57], [1.304, 4.717, 1.986], [8.129, 0.813, 2.334], [0.075, 9.797, 9.925], [8.975, 8.023, 8.902], [9.66, 3.943, 5.917], [6.69, 2.526, 3.295], [9.074, 2.306, 4.107], [8.181, 8.604, 2.493], [9.301, 6.227, 2.683], [7.989, 5.24, 7.206], [0.121, 5.037, 8.054], [7.357, 3.784, 5.259]]}}, "run_times": ["melt and quenches on learned NEPs in LAMMPS, and an anneal on PET-MAD-S 1.6, 6 runs (101 to 108 atoms): 6,320 to 7,206 s each on 4 vCPUs (AMD EPYC).", "r²SCAN+rVV10 relaxation in VASP, 6 runs (101 to 108 atoms): 748 to 2,124 s each on 16 vCPUs (AMD EPYC).", "r²SCAN response to a field in VASP, 2 runs (106 to 108 atoms): 1,026 to 1,919 s each on 16 vCPUs (AMD EPYC).", "r²SCAN response to a field in VASP (again, by damped steps, as the Born charges had missed their sum rule), with no result: 3,273 s on 16 vCPUs (Intel Xeon).", "r²SCAN+rVV10 force constants in VASP, 2 runs (106 to 108 atoms): 653 to 701 s each on 16 vCPUs (AMD EPYC).", "r²SCAN+rVV10 elastic constants in VASP, 6 runs (101 to 108 atoms): 513 to 1,508 s each on 16 vCPUs (AMD EPYC, Intel Xeon).", "HSE06 levels in VASP, 4 runs (101 to 108 atoms): 69 to 366 s each on 16 vCPUs (AMD EPYC).", "r²SCAN optical spectrum in VASP, 4 runs (101 to 108 atoms): 204 to 488 s each on 16 vCPUs (AMD EPYC, Intel Xeon).", "r²SCAN response to a field in VASP, with no result, 2 runs: 32 to 71 s each on 16 vCPUs (AMD EPYC, Intel Xeon).", "r²SCAN response to a field in VASP (again, by damped steps, as the Born charges had missed their sum rule) (108 atoms): 4,146 s on 16 vCPUs (AMD EPYC)."]}